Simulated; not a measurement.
{"title": "On ScF₃(100) at its sixfold site, one Sc atom takes 1 NH₃", "sort": "ligand addition", "process": "A model of a step in thermal atomic layer etching. Materials and reagents are varied systematically, so this pair needn't be a known or workable etch.", "surface": "ScF₃(100) at its sixfold site. The reacting atom is one of the top Sc atoms, chosen for its bonds to F. It starts with 6 F as neighbours, of which 1 F is terminal.", "notation": "Each energy is that of its equation's right side less the left, so it's negative where energy is released. What isn't in square brackets is a gas.", "series": [{"series": "On fluorides and fluorinated surfaces, a metal atom takes 1 NH₃", "what_changes": "the surface", "here": "ScF₃(100) at its sixfold site"}, {"series": "On ScF₃(100) at its sixfold site, one Sc atom takes 1 of a neutral base", "what_changes": "the ligand", "here": "NH₃"}, {"series": "On ScF₃(100) at its sixfold site, one Sc atom takes one NH₃ after another", "what_changes": "their number", "here": 1}], "method": {"slab": "The slab was cut from the crystal, at r²SCAN+rVV10's lattice, as a stoichiometric and nonpolar one whose ending the learned potential PET-MAD chose. Both its sides were relaxed in r²SCAN+rVV10 before its lowest atoms were held. For this record DFT relaxed all but the 35 held atoms of the slab's 120 (Sc₃₀F₉₀), in a periodic cell of 12.72 by 12.72 Å at 90° (1.62 nm²) that is 32.5 Å high.", "dft": "Plane-wave PAW DFT in our DFT code, with a cutoff of 570 eV (around which the plane waves fade out), the Γ point alone, Gaussian smearing of 0.02 eV and a dipole correction. Each gas is one molecule in a box, at the same cutoff. Structures were converged on r²SCAN+rVV10's own forces, to 0.03 eV/Å unless a doubt says otherwise, by our optimiser, in which a learned potential only chooses the next point. Each energy is then a single point with a search for lower electronic states, magnetic ones included. The values in HSE06-D3(BJ), rev-vdW-DF2, RPBE and ωB97M-V are such single points on r²SCAN+rVV10's structures, and not those methods' own minima or saddles. RPBE has no dispersion term, so can put a state that dispersion binds, as it does a large adsorbed molecule, far too high.", "search": "Each changed surface was searched with the potential PET-MAD-S 1.6, learned from r²SCAN without spin, with D3(BJ) added, in 288 to 672 relaxations from random starts, short hot dynamics, ligands placed anew and hops of anions. Only forms in which every ligand is whole and bonded to the reacting atom, and no other metal atom has moved by over 1.6 Å, were counted. Those counts include a deeper search, from new starts and with more moves of anions, for the surface without its Sc atom and 3 F. The vacancy was also searched without the limit on moves, which gained 0.1 eV at most. Molecules' shapes and spins were searched with the learned potential OrbMol-v2. DFT relaxed the lowest one or few of each, and its own lowest is given. A lower form may exist.", "crystal": "The bulk crystal is ScF₃ in the space group Pm-3m, relaxed in r²SCAN+rVV10, with a 5×5×5 mesh of k-points."}, "known_errors": ["This sort of step hasn't been checked against measurements on surfaces.", "A search with twice the effort and another seed led DFT to a form of one of the changed surfaces over 0.1 eV lower in 11 of 46 repeated cases (by up to 1.33 eV). Those repeats were made without any deeper search. On halides, slabs with 1.5 to 2.1 times the atoms changed 12 cases' energies by 0.076 eV on average (2.1% of their mean size), and by at most 0.22. VASP, on the same structures and where it found the same total moments, changed 26 cases' energies by 0.035 eV on average (1.3% of their mean size), and by at most 0.18. A finer k-mesh changed 24 cases' energies by 0.007 eV on average (0.2% of their mean size), and by at most 0.08.", "With two or more ligands on the atom, one search alone can miss a far lower form. ", "Molecules and crystals passed our check of the changes between like cases, against measured or tabulated enthalpies, which include the vibrations that these energies lack. r²SCAN+rVV10's mean errors, with their shares of the enthalpies' mean size, were 0.17 eV (5%) for 19 sublimations of halides, 0.10 eV (9%) for 13 gaseous dimers and adducts, 0.31 eV (33%) for 9 gas reactions that each exchange two to four F for Cl (half of it from InF₃ alone) and 0.33 eV (35%) for 4 reactions that form gaseous acetylacetonates. In the first two groups its values mostly lie above the enthalpies. On r²SCAN+rVV10's structures the four shares were 4, 8, 50 and 52% in HSE06-D3(BJ); 11, 10, 39 and 46% in rev-vdW-DF2; 43, 42, 41 and 53% in RPBE; 4, 5, 35 and 24% in ωB97M-V.", "Energies are electronic ones, extrapolated to no smearing, with no zero-point, thermal or entropy terms and no spin–orbit coupling. They hold for this slab and coverage, and the slab's size wasn't varied for this case.", "These are differences between minima. No barrier was calculated, nor any decomposition of the ligands, and each gas is the one written molecule, though some would condense or form larger ones."], "doubts": ["Some of these results are doubtful; see the notes after them."], "values": [{"quantity": "energy to take up the last ligand", "definition": "[the starting surface] + NH₃ → [the surface with 1 NH₃ on its Sc atom]", "eV": {"r²SCAN+rVV10": -1.33, "HSE06-D3(BJ)": -1.28, "rev-vdW-DF2": -1.2, "RPBE": -0.77, "ωB97M-V": -1.33}, "agreement": "The 4 methods with dispersion agree on the sign, and span 0.13 eV, or 10% of r²SCAN+rVV10's value. RPBE, without dispersion, has the same sign as r²SCAN+rVV10."}, {"quantity": "energy for the atom to leave with its ligands", "definition": "[the surface with 1 NH₃ on its Sc atom] → [the surface without its Sc atom and 3 F] + ScF₃(NH₃)", "eV": {"r²SCAN+rVV10": 4.39, "HSE06-D3(BJ)": 4.88, "rev-vdW-DF2": 4.12, "RPBE": 3.75, "ωB97M-V": 4.43}, "agreement": "The 4 methods with dispersion agree on the sign, and span 0.76 eV, or 17% of r²SCAN+rVV10's value. RPBE, without dispersion, has the same sign as r²SCAN+rVV10."}, {"quantity": "energy for the atom to leave as its plain halide", "definition": "[the starting surface] → [the surface without its Sc atom and 3 F] + ScF₃", "eV": {"r²SCAN+rVV10": 4.58, "HSE06-D3(BJ)": 5.08, "rev-vdW-DF2": 4.35, "RPBE": 4.2, "ωB97M-V": 4.59}, "agreement": "The 4 methods with dispersion agree on the sign, and span 0.73 eV, or 16% of r²SCAN+rVV10's value. RPBE, without dispersion, has the same sign as r²SCAN+rVV10."}, {"quantity": "energy of the whole removal from this site", "definition": "[the starting surface] + NH₃ → [the surface without its Sc atom and 3 F] + ScF₃(NH₃)", "eV": {"r²SCAN+rVV10": 3.06, "HSE06-D3(BJ)": 3.6, "rev-vdW-DF2": 2.92, "RPBE": 2.98, "ωB97M-V": 3.11}, "agreement": "The 4 methods with dispersion agree on the sign, and span 0.68 eV, or 22% of r²SCAN+rVV10's value. RPBE, without dispersion, has the same sign as r²SCAN+rVV10."}, {"quantity": "energy of the whole removal from the bulk crystal", "definition": "[one Sc atom's share of the bulk crystal] + NH₃ → ScF₃(NH₃)", "eV": {"r²SCAN+rVV10": 2.25, "HSE06-D3(BJ)": 2.22, "rev-vdW-DF2": 1.84, "RPBE": 1.26, "ωB97M-V": 2.3}, "agreement": "The 4 methods with dispersion agree on the sign, and span 0.46 eV, or 20% of r²SCAN+rVV10's value. RPBE, without dispersion, has the same sign as r²SCAN+rVV10."}], "notes": ["In the search for the surface with 1 NH₃ on its Sc atom, the learned potential met a form 0.53 eV below its own lowest, in which a ligand was no longer bonded to the reacting atom, and which DFT didn't calculate. That form was passed over, so the state may be metastable.", "With 1 NH₃, 1 of the surface's own F has gone to a new site, and that state's energy includes this, on which the methods can differ much."], "states": {"about": "All of these are r²SCAN+rVV10's, unless a key names another method. An atom's number is its place in the cell, and a bonded neighbour is any atom within about 1.3 times the sum of the covalent radii. A slab's gap and edges are those of the whole thin slab at its k-points, surface states and underside included, so they aren't the material's own. Where a molecule has no bound empty level, its LUMO is a state of its box. The dipole is the whole cell's, and is positive where its positive end is on top. Numbers differ from state to state. Positions are those of the reacting atom, its ligands and their bonded neighbours, or of the atoms around a vacancy, with the vacuum along +z.", "each": [{"state": "the starting surface", "formula": "Sc₃₀F₉₀", "bonded_neighbours_Å": {"Sc30": "F115 1.83, F93 2.07, F106 2.07, F110 2.07, F92 2.07, F90 2.15"}, "bonds_that_tie_it_to_the_surface_Å": {"Sc30": [2.07, 2.07, 2.07, 2.07, 2.15]}, "bader_charges_e": {"Sc30": 2.25}, "gap_eV": {"r²SCAN+rVV10": 5.96, "HSE06-D3(BJ)": 7.66}, "band_edges_from_the_vacuum_eV": {"r²SCAN+rVV10": {"highest_filled": -10.08, "lowest_empty": -4.12}, "HSE06-D3(BJ)": {"highest_filled": -11.18, "lowest_empty": -3.52}}, "dipole_e_Å": 0.01, "positions_Å": "Sc30 0.02 -0.01 16.37; F90 0.09 -0.13 14.22; F92 -1.93 0.63 16.08; F93 -0.62 -1.97 16.28; F106 1.97 -0.67 16.30; F110 0.68 1.93 16.11; F115 -0.08 0.12 18.19"}, {"state": "the surface with 1 NH₃ on its Sc atom", "formula": "Sc₃₀NH₃F₉₀", "other_starts_relaxed_by_dft_lie_higher_by_eV": [0.05, 0.05, 0.08], "bonded_neighbours_Å": {"Sc30": "F92 1.97, F90 2.03, F110 2.04, F93 2.04, F106 2.06, N121 2.26"}, "bonds_that_tie_it_to_the_surface_Å": {"Sc30": [1.97, 2.03, 2.04, 2.04, 2.06]}, "ligands'_bonds_to_metal_atoms_Å": ["NH₃: N121–Sc30 2.26"], "rise_from_its_starting_place_Å": -0.21, "bader_charges_e": {"Sc30": 2.26, "N121": -1.2, "sum over the ligands": 0.1}, "gap_eV": {"r²SCAN+rVV10": 5.94, "HSE06-D3(BJ)": 7.65}, "band_edges_from_the_vacuum_eV": {"r²SCAN+rVV10": {"highest_filled": -9.39, "lowest_empty": -3.46}, "HSE06-D3(BJ)": {"highest_filled": -10.49, "lowest_empty": -2.84}}, "dipole_e_Å": 0.6, "positions_Å": "Sc30 -0.01 -0.01 16.16; F90 0.36 -0.20 14.18; F92 -1.80 0.60 15.65; F93 -0.63 -1.95 16.34; F106 1.92 -0.66 16.48; F110 0.68 1.91 16.27; N121 -0.63 0.21 18.33; H122 -1.62 0.51 18.30; H123 -0.12 0.91 18.86; H124 -0.59 -0.64 18.87"}, {"state": "NH₃", "formula": "NH₃", "bader_charges_e": {"N1": -1.05}}, {"state": "the surface without its Sc atom and 3 F", "formula": "Sc₂₉F₈₇", "other_starts_relaxed_by_dft_lie_higher_by_eV": [0.13, 0.51, 0.78], "bonded_neighbours_Å": {"F88": "Sc20 1.85", "F90": "Sc23 2.02, Sc24 2.17", "F111": "Sc27 1.95, Sc17 2.05", "Sc27": "F111 1.95, F102 2.03, F103 2.04, F97 2.08, F108 2.09, F96 2.12", "Sc21": "F63 1.96, F104 2.03, F92 2.07, F105 2.10, F107 2.10, F91 2.10", "Sc28": "F110 1.83, F106 2.11, F83 2.11, F103 2.11, F99 2.13, F104 2.16", "Sc24": "F72 1.96, F108 2.04, F98 2.06, F91 2.09, F97 2.09, F90 2.17", "Sc17": "F51 1.96, F81 2.00, F82 2.02, F80 2.03, F73 2.05, F111 2.05"}, "gap_eV": {"r²SCAN+rVV10": 5.52, "HSE06-D3(BJ)": 7.12}, "dipole_e_Å": 1.14, "positions_Å": "Sc17 3.83 -1.26 11.92; Sc21 11.31 -4.97 15.66; Sc24 7.96 -2.74 15.91; Sc27 4.99 -1.30 15.62; Sc28 2.59 -4.58 16.35; F88 0.06 -0.02 14.17; F90 8.70 -0.74 16.27; F111 3.99 -1.08 13.96"}, {"state": "ScF₃(NH₃)", "formula": "ScNH₃F₃", "bonded_neighbours_Å": {"Sc1": "F3 1.86, F2 1.86, F4 1.86, N5 2.28"}, "bader_charges_e": {"Sc1": 2.13, "F2": -0.74, "F3": -0.74, "F4": -0.74, "N5": -1.14}, "homo_lumo_gap_eV": {"r²SCAN+rVV10": 7.6, "HSE06-D3(BJ)": 8.44}, "positions_Å": "Sc1 8.32 7.12 8.39; F2 9.10 6.15 7.00; F3 6.55 6.76 8.82; F4 9.44 7.80 9.72; N5 7.98 9.08 7.25; H6 8.49 9.84 7.67; H7 7.00 9.34 7.25; H8 8.28 9.01 6.29"}, {"state": "ScF₃", "formula": "ScF₃", "bonded_neighbours_Å": {"Sc1": "F3 1.84, F4 1.84, F2 1.84"}, "bader_charges_e": {"Sc1": 2.16, "F4": -0.72}}]}, "notes_on_the_results": {"doubts": ["In the surface without its Sc atom and 3 F, 3 atoms that lay over 6 Å from the site have moved by over 0.9 Å, so its energy includes a wider rearrangement, and may depend on the cell.", "Against the bulk crystal the vacancy costs 0.81 eV in r²SCAN+rVV10 but 1.38 in HSE06-D3(BJ), so its form may be peculiar to the former."]}, "run_times": ["r²SCAN+rVV10 relaxation in our DFT code, with the learned potential PET-MAD choosing the steps, 15 runs (116 to 124 atoms): 50 to 781 s each on 16 vCPUs (AMD EPYC, Intel Xeon).", "r²SCAN+rVV10 single point in our DFT code, with a search for lower electronic states, 15 runs (116 to 124 atoms): 88 to 270 s each on 16 vCPUs (AMD EPYC, Intel Xeon).", "search for low forms with the learned potential PET-MAD and D3(BJ), 5 runs (116 to 124 atoms): 2,162 to 8,216 s each on 16 vCPUs (AMD EPYC, Intel Xeon).", "search for low forms with the learned potential PET-MAD and D3(BJ) (120 atoms): 2,358 s on 32 vCPUs (AMD EPYC).", "rev-vdW-DF2 single point in our DFT code, with a search for lower electronic states, 4 runs (116 to 124 atoms): 53 to 105 s each on 16 vCPUs (AMD EPYC, Intel Xeon).", "RPBE single point in our DFT code, with a search for lower electronic states, 4 runs (116 to 124 atoms): 38 to 263 s each on 16 vCPUs (AMD EPYC, Intel Xeon).", "HSE06-D3(BJ) single point in our DFT code, with a search for lower electronic states, 2 runs (120 to 124 atoms): 24 to 28 s each on one H100.", "ωB97M-V single point in our DFT code, with a search for lower electronic states, 2 runs (116 to 120 atoms): 48 to 54 s each on one H200.", "ωB97M-V single point in our DFT code, with a search for lower electronic states (124 atoms): 59 s on one H100.", "search for a molecule's low forms with the learned potential OrbMol-v2, 3 runs (4 to 8 atoms): 13 to 22 s each on 8 vCPUs (AMD EPYC).", "r²SCAN+rVV10 relaxation of a molecule in our DFT code, with the learned potential OrbMol-v2 choosing the steps, 3 runs (4 to 8 atoms): 15 to 44 s each on 16 vCPUs (AMD EPYC, Intel Xeon).", "r²SCAN+rVV10 single point of a molecule in our DFT code, with a search for lower electronic states, 3 runs (4 to 8 atoms): 36 to 85 s each on 8 vCPUs (AMD EPYC, Intel Xeon).", "rev-vdW-DF2 single point of a molecule in our DFT code, with a search for lower electronic states, 3 runs (4 to 8 atoms): 20 to 55 s each on 8 vCPUs (AMD EPYC, Intel Xeon).", "RPBE single point of a molecule in our DFT code, with a search for lower electronic states, 3 runs (4 to 8 atoms): 9 to 23 s each on 8 vCPUs (AMD EPYC, Intel Xeon).", "HSE06-D3(BJ) single point of a molecule in our DFT code, with a search for lower electronic states, 2 runs (4 atoms): 23 to 24 s each on 8 vCPUs (AMD EPYC).", "ωB97M-V single point of a molecule in our DFT code, with a search for lower electronic states, 2 runs (4 atoms): 60 to 68 s each on 8 vCPUs (AMD EPYC).", "HSE06-D3(BJ) single point in our DFT code, with a search for lower electronic states (116 atoms): 19 s on one H200.", "HSE06-D3(BJ) single point of a molecule in our DFT code, with a search for lower electronic states (8 atoms): 46 s on 16 vCPUs (Intel Xeon).", "ωB97M-V single point of a molecule in our DFT code, with a search for lower electronic states (8 atoms): 133 s on 16 vCPUs (Intel Xeon).", "HSE06-D3(BJ) single point in our DFT code, with a search for lower electronic states (116 atoms): 559 s on 16 vCPUs (Intel Xeon).", "ωB97M-V single point in our DFT code, with a search for lower electronic states (116 atoms): 2,511 s on 16 vCPUs (Intel Xeon).", "r²SCAN+rVV10 single point of the bulk crystal in our DFT code, with a search for lower electronic states (4 atoms): 5 s on 16 vCPUs (AMD EPYC).", "rev-vdW-DF2 single point of the bulk crystal in our DFT code, with a search for lower electronic states (4 atoms): 4 s on 16 vCPUs (AMD EPYC).", "RPBE single point of the bulk crystal in our DFT code, with a search for lower electronic states (4 atoms): 5 s on 16 vCPUs (AMD EPYC).", "HSE06-D3(BJ) single point of the bulk crystal in our DFT code, with a search for lower electronic states (4 atoms): 13 s on one H200.", "ωB97M-V single point of the bulk crystal in our DFT code, with a search for lower electronic states (4 atoms): 16 s on one H200."]}